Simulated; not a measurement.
{"formula": "TlSr2YCl8", "space_group": "P2/m", "property": "refractive index and optical absorption", "method": {"name": "r²SCAN+rVV10 by independent particles, moved to HSE06's gap, without excitons, local fields, phonons or spin–orbit coupling", "program": "dft", "known_error": "In our tests on 54 crystals with direct gaps over 1.2 eV, it missed the refractive index measured below the gap by 3% on average, while Abbe numbers were about a quarter too high, and absorption near the edge was often only half the measured."}, "notes": ["If p, d or f levels of Tl form a band edge, spin–orbit coupling mixes them, which can brighten a weak or forbidden transition, though not one that parity forbids, and can shrink the spread between polarisations.", "The onsets rest on HSE06's gap, which is too narrow in such halides, and leave out excitons, which lower a real edge and so take back part of that error. In our tests on five, that gap lay from 1.5 eV under the measured edge of absorption to 0.3 above it.", "In our tests on five halides of Tl or Pb, HSE06's gap with the coupling was 0.4 to 1.0 eV narrower than the measured one.", "Coordinates of k are in the reciprocal axes of the conventional cell.", "The remaining notes are on the crystal's structure and ground state.", "The gap of a halide in r²SCAN+rVV10 is typically 25 to 35% too narrow, by our tests."], "caution": "Some of these results are doubtful; see the notes after them.", "values": {"refractive_index_at_long_wavelengths": 1.73, "electronic_permittivity": 2.98, "refractive_index_at_589_nm": 1.76, "refractive_index_at_589_nm_by_polarisation": {"at 39° from c": 1.74, "at 40° from a": 1.75, "along b": 1.78}, "birefringence_at_long_wavelengths": 0.041, "birefringence_at_589_nm": 0.045, "abbe_number": 35, "onset_of_direct_absorption_at_1_per_μm_eV": 5.18, "onset_above_band_gap_eV": 0.09, "onset_of_direct_absorption_at_10_per_μm_eV": 6.02, "direct_absorption_at_589_nm_per_μm": 0, "efficiency_of_an_ideal_solar_cell_0.5_μm_thick_by_direct_absorption_percent": 0.0}, "structure": {"cell": {"a": 6.434, "b": 8.963, "c": 6.566, "beta": 89.65}, "sites": [["Tl", "1a", 0, 0, 0], ["Sr", "2l", 0.5, 0.2493, 0.5], ["Y", "1b", 0, 0.5, 0], ["Cl", "2m", 0.2552, 0, 0.6131], ["Cl", "2n", 0.243, 0.5, 0.6639], ["Cl", "4o", 0.2414, 0.2901, 0.1454]], "relaxed_in": "r²SCAN+rVV10", "starting_structure": "a calculated one from the Alexandria database"}, "ground_state": {"method": "r²SCAN+rVV10", "program": "dft", "energy_above_hull_meV_per_atom": 84, "magnetic_order": "none"}, "notes_on_the_results": {"notes": ["Every transition is moved up by 0.74 eV, which makes the least direct gap 5.14 eV, as in HSE06. The band gap in HSE06 is 5.10 eV, and without phonons nothing is absorbed between the two.", "The transition across r²SCAN+rVV10's least direct gap, at the zone-boundary point k = (0.5, 0.5, 0), is weak: its Kane energy 2|p|²/m is 0.07 eV, as a mean over polarisations. The first transition at that point whose mean Kane energy is 1 eV or more lies 1.64 eV higher.", "Some polarisation reaches 1 per μm at 5.17 eV, and each has done so by 5.89 eV. But they don't all reach it at once until 6.07 eV.", "Up to 12 eV, the mean ε₂, smoothed by 0.1 eV, has peaks of 0.59 at 5.5 eV, 3.9 at 6.8 eV, 3.8 at 7.4 eV and 3.7 at 8.8 eV.", "Spin–orbit coupling, which is left out, narrows the least direct gap by 0.16 eV, and may move the onsets by as much."]}, "run_times": {"this_property": ["HSE06 single point with band energies (12 atoms, 16 k-points, bands at 5 k-points): 18 s on 16 vCPUs (Intel Xeon).", "r²SCAN+rVV10 single point with independent-particle optics (12 atoms, 54 k-points, 131 bands, k·p interpolation between the k-points): 2.0 min on 4 vCPUs (Intel Xeon).", "r²SCAN+rVV10 single point with independent-particle optics (12 atoms, 54 k-points, 1 k-point for the optics, 47 empty bands): 49 s on 4 vCPUs (Intel Xeon).", "Together these used 16 vCPU-minutes."]}}